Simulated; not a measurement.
{"material": "A free film of wurtzite (P6₃mc) ZnO with (11-20) faces, 10 layers of cations thick, at its crystal's own lattice, with 3 × (HF taken up) on each face of the cell", "series": ["A free film of wurtzite (P6₃mc) ZnO with (11-20) faces, 10 layers of cations thick, at its crystal's own lattice, with both faces ended alike. What changes is the ending.", "A free film of a compound in the phase wurtzite (P6₃mc) with (11-20) faces, 10 layers of cations thick, at its crystal's own lattice, with 3 × (HF taken up) on each face of the cell. What changes is the compound.", "A free film of wurtzite (P6₃mc) ZnO with (11-20) faces, 10 layers of cations thick, at its crystal's own lattice, with n × (HF taken up) on each face of the cell. What changes is the number n."], "method": "Plane-wave PAW DFT in VASP 6.6.1, with static nuclei and a 600 eV cutoff, on a neutral periodic film of Zn20O20F6H6 with 14 Å of vacuum and a dipole correction. It was cut from the crystal's r²SCAN+rVV10 structure (indexed on a cell of 3.231, 3.231 and 5.200 Å at 90.0°, 90.0° and 120.0°), with a face of 5.200 × 5.596 Å at 90.0°. Energies are on a 2×3 k-mesh that is shifted off Γ. Levels are on a 4×4 one with Γ, which can miss a band's edge, and so are HSE06's energies, as differences from r²SCAN+rVV10's. One-shot HSE06 is HSE06's energy and levels on r²SCAN+rVV10's orbitals, without self-consistency. There is no vibrational energy, substrate or electrode. The learned potential PET-MAD, with an electrostatic term of ours, relaxed 808 arrangements of a face on 2 cuts of the crystal, with the inside held, and then 64 whole films. With its steps, r²SCAN+rVV10 relaxed 2 structures, and this is the lowest that keeps the phase. The others ended +0.12 eV from it. No larger cell was searched, and no other phase unless the film fell into it. Every atom was free, with no symmetry. The other functionals' values are single points on that structure and on its crystal's. By our own marks, a film keeps its phase if at most a twentieth of its middle layers' bonds break, as few are new, and as vectors they lie within 0.28 Å of the crystal's on average. A bond that moves by over 1.2 Å counts as broken.", "known_errors": ["We have no measured energy for this sort of ending.", "The crystals' ionisation energies in HSE06, one-shot or self-consistent, against 9 from photoemission on oxides and GaN: 7% off on average (our mark is 10%), and 3 are too large in size; the changes between them are 71% off (mark 50%), and 24 of 27 go the right way. This missed our marks.", "A search with twice the effort, from another seed, found a lower form, by over 0.02 J/m², in 3 of 34 films with an ending or moved ions that keep their phase. The largest gain was 0.09 J/m², or 8% of their mean surface energy.", "The records give the forms so found, but a film with no such start may have missed as much.", "With hydrogen on the faces, the levels depend on which of several nearly tied arrangements is lowest. In 33 of our first 94 watered films with several forms, those within 0.1 eV of each other differed by over 0.5 eV in the vacuum's step, and by up to 1.9 eV, or 30% of an ionisation energy.", "In PBEsol, Quantum ESPRESSO's energies for each area differ from VASP's by 1.1% on average, in 82 of our bare films.", "On average over the 27 of our bare ZnO films that had both, one-shot HSE06 differs from self-consistent HSE06 by 0.4% in the energy for each area, +0.32 eV (+5.0%) in the ionisation energy and +0.09 eV (+3.4%) in the gap."], "thickness_at_the_crystal's_density_nm": 1.62, "r²SCAN+rVV10_phase": "Of the 48 bonds that its middle has as cut, it has broken 0, and it has made 0 new. As vectors they lie 0.04 Å from the crystal's. The coordination there is 4.0. So it keeps its phase.", "energies": {"about": "The film's energy over that of its crystal and the gases, for the area of its two faces, so it's their mean. The cell takes up 6 HF, as free molecules at 0 K.", "surface_energy_J_per_m2": {"r²SCAN+rVV10": -1.219, "r²SCAN": -1.236, "PBEsol": -1.079, "LDA": -1.44, "one-shot HSE06": -1.078}, "the_compound's_usual_phase": "wurtzite (P6₃mc)", "the_film's_energy_over_that_phase's_crystal_and_the_gases_meV_per_cation": {"r²SCAN+rVV10": -221.5, "r²SCAN": -224.4, "PBEsol": -195.9, "LDA": -261.6, "one-shot HSE06": -195.8}, "coverage": "10.31 × (HF taken up) per nm²", "energy_of_the_change_from_the_bare_film_eV": {"for": "each (HF taken up)", "r²SCAN+rVV10": -1.555, "r²SCAN": -1.453, "PBEsol": -1.287, "LDA": -1.61, "one-shot HSE06": -1.282, "methods_agree_on_the_sign": "yes"}}, "r²SCAN+rVV10_stress": {"about": "The film's stress beyond its crystal's, as the mean of its two faces. It's positive where a face would shrink, and x is along the cell's first axis.", "surface_stress_N_per_m": {"xx": 0.54, "yy": -0.27, "xy": -0.28}}, "r²SCAN+rVV10_polarisation": {"cations'_mean_shift_against_the_anions_along_x_y_and_the_normal_A": {"in_the_crystal": [0.624, 0.0, 0.0], "in_the_film's_middle": [0.624, 0.003, 0.0]}, "about_that_shift": "The film's is the crystal's, plus the mean change in each middle cation's offset from the centre of the 5 anions that are its nearest in the unstrained crystal.", "that_shift_in_the_middle_along_the_crystal's_as_percent_of_it": 100}, "levels_eV": {"the_top's_vacuum_over_the_bottom's": {"r²SCAN+rVV10": 0.0, "r²SCAN": 0.0, "PBEsol": 0.0, "LDA": 0.0}, "about_the_edges": "Against the vacuum beside each face. The film's own edges are its last filled and first empty levels, wherever in the film they lie. The crystal's edges are those of the bulk, placed by the mean potential at the middle layers' cations, so they leave out surface states and confinement.", "the_film's_own_edges": {"r²SCAN+rVV10": {"top": {"ionisation_energy": 6.9, "electron_affinity": 5.29}, "bottom": {"ionisation_energy": 6.9, "electron_affinity": 5.29}, "gap": 1.61}, "one-shot HSE06": {"top": {"ionisation_energy": 7.96, "electron_affinity": 4.98}, "bottom": {"ionisation_energy": 7.96, "electron_affinity": 4.98}, "gap": 2.99}}, "the_crystal's_edges": {"r²SCAN+rVV10": {"top": {"ionisation_energy": 6.81, "electron_affinity": 5.63}, "bottom": {"ionisation_energy": 6.81, "electron_affinity": 5.63}, "gap": 1.19}, "one-shot HSE06": {"top": {"ionisation_energy": 7.87, "electron_affinity": 5.29}, "bottom": {"ionisation_energy": 7.87, "electron_affinity": 5.29}, "gap": 2.58}}, "change_in_the_crystal's_ionisation_energy_from_the_bare_film_as_the_faces'_mean": {"r²SCAN+rVV10": 0.56, "one-shot HSE06": 0.56, "methods_agree_on_the_sign": "yes"}}, "r²SCAN+rVV10_structure": {"about": "Coordinations are Hoppe's effective ones, with their weighted bond lengths. An anion's charge is Bader's, with its hydrogens'. A face's anions are those down to 1.2 Å under its outer layer of cations.", "space_group_within_0.05_A": "Pc", "its_cut_leaves_two_like_faces": true, "the_crystal": {"coordination": 4.0, "bond_A": 1.969, "bader_charge_e": 1.27, "anions": ["2 O on 4 cations at 1.97 Å, -1.27 e"]}, "layers_of_cations_from_the_top": {"coordination": [4.7, 4.0, 4.0, 4.0, 4.0, 4.0, 4.0, 4.0, 4.0, 4.7], "bond_A": [2.007, 1.969, 1.97, 1.969, 1.969, 1.969, 1.969, 1.97, 1.969, 2.007], "bader_charge_e": [1.39, 1.3, 1.27, 1.27, 1.27, 1.27, 1.27, 1.27, 1.3, 1.39]}, "spacings_between_them_A": [1.805, 1.558, 1.647, 1.596, 1.631, 1.596, 1.647, 1.559, 1.806], "their_changes_from_the_crystal's_percent": [11.7, -3.5, 2.0, -1.2, 1.0, -1.2, 2.0, -3.5, 11.8], "each_face's_anions_and_any_foreign_ones_inside": {"top": ["1 F on 1 cation at 1.92 Å, -0.77 e", "1 F on 2 cations at 2.07 Å, -0.79 e", "1 F on 3 cations at 2.13 Å, -0.79 e", "1 OH on 3 cations at 2.02 Å, -0.62 e", "1 OH2 on 1 cation at 1.97 Å, +0.09 e"], "bottom": ["1 F on 1 cation at 1.92 Å, -0.77 e", "1 F on 2 cations at 2.07 Å, -0.79 e", "1 F on 3 cations at 2.13 Å, -0.79 e", "1 OH on 3 cations at 2.02 Å, -0.62 e", "1 OH2 on 1 cation at 1.97 Å, +0.09 e"]}, "cell_A": [[5.2, 0.0, 0.0], [0.0, 5.596, 0.0], [0.0, 0.0, 32.2]], "fractional_positions": {"H": "0.6649 0.4799 0.7829; 0.8373 0.2680 0.7722; 0.4799 0.8067 0.7482; 0.4793 0.3077 0.2518; 0.8364 0.7690 0.2278; 0.6641 0.9808 0.2171", "O": "0.6586 0.3044 0.7789; 0.3634 0.8658 0.7259; 0.8781 0.6457 0.6763; 0.3851 0.3424 0.6745; 0.3783 0.8372 0.6261; 0.8827 0.1578 0.6233; 0.8792 0.6633 0.5761; 0.3810 0.3347 0.5750; 0.3785 0.8342 0.5256; 0.8787 0.1647 0.5242; 0.8785 0.6650 0.4758; 0.3785 0.3345 0.4745; 0.3808 0.8353 0.4251; 0.8790 0.1640 0.4240; 0.8826 0.6587 0.3767; 0.3782 0.3382 0.3740; 0.3848 0.8434 0.3255; 0.8779 0.1469 0.3237; 0.3629 0.3669 0.2741; 0.6578 0.8053 0.2211", "F": "0.7401 0.7525 0.7727; 0.1480 0.4186 0.7492; 0.8482 0.0892 0.7115; 0.8480 0.5904 0.2884; 0.1474 0.9200 0.2508; 0.7394 0.2535 0.2273", "Zn": "0.0051 0.7512 0.7313; 0.4536 0.2140 0.7298; 0.5037 0.6779 0.6758; 0.0078 0.3213 0.6732; 0.9976 0.8252 0.6270; 0.5050 0.1694 0.6251; 0.4991 0.6684 0.5758; 0.0015 0.3307 0.5741; 0.9983 0.8317 0.5260; 0.4989 0.1677 0.5247; 0.4988 0.6679 0.4753; 0.9982 0.3319 0.4740; 0.0011 0.8314 0.4260; 0.4988 0.1691 0.4242; 0.5051 0.6705 0.3749; 0.9976 0.3262 0.3730; 0.0075 0.8226 0.3268; 0.5034 0.1789 0.3242; 0.4523 0.7151 0.2702; 0.0043 0.2527 0.2687"}}, "run_times": ["a crystal's r²SCAN+rVV10 relaxation in VASP, with steps from PET-MAD (4 atoms): 283 s on 8 vCPUs (AMD EPYC).", "a search of the faces with the learned potential PET-MAD, 6 runs (40 to 52 atoms): 157 to 261 s each on 16 vCPUs (AMD EPYC, Intel Xeon).", "a film's r²SCAN+rVV10 relaxation in VASP, with steps from PET-MAD (40 atoms): 1,732 s on 16 vCPUs (AMD EPYC).", "a film's r²SCAN+rVV10 relaxation in VASP, with steps from PET-MAD, 2 runs (52 atoms): 1,022 to 1,032 s each on 32 vCPUs (AMD EPYC).", "relaxations with the learned potential PET-MAD, 2 runs (52 atoms): 20 to 28 s each on 8 vCPUs (AMD EPYC, Intel Xeon).", "a film's single points in VASP, in r²SCAN+rVV10, r²SCAN, PBEsol and the LDA, with Bader's charges by critic2 (52 atoms): 965 s on 32 vCPUs (Intel Xeon).", "a film's one-shot HSE06 single point in VASP, after one in r²SCAN+rVV10 (52 atoms): 2,083 s on 32 vCPUs (AMD EPYC).", "a crystal's single points in VASP, in r²SCAN+rVV10, r²SCAN, PBEsol and the LDA, with Bader's charges by critic2, 2 runs (4 atoms): 226 to 258 s each on 8 vCPUs (AMD EPYC, Intel Xeon).", "a crystal's one-shot HSE06 single point in VASP, after one in r²SCAN+rVV10, 2 runs (4 atoms): 329 to 370 s each on 8 vCPUs (AMD EPYC, Intel Xeon).", "a film's single points in VASP, in r²SCAN+rVV10, r²SCAN, PBEsol and the LDA, with Bader's charges by critic2 (40 atoms): 843 s on 16 vCPUs (Intel Xeon).", "a film's one-shot HSE06 single point in VASP, after one in r²SCAN+rVV10 (40 atoms): 1,879 s on 16 vCPUs (AMD EPYC).", "a molecule's r²SCAN+rVV10 relaxation in VASP, and its single points in the other functionals (2 atoms): 496 s on 16 vCPUs (AMD EPYC)."]}